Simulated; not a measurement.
{"conductor": "TiC (rock salt)", "boundary": "Σ27 (115)[1-10] symmetric tilt boundary", "disorientation_deg": 31.6, "series": ["The resistance of grain boundaries in TiC (rock salt): symmetric tilt about [1-10]", "The resistance of the Σ27 (115)[1-10] symmetric tilt boundary in cubic conductors"], "method": "Landauer transmission at zero bias between two semi-infinite perfect crystals, from plane-wave PAW DFT in our DFT code, in r²SCAN, PBEsol and LAK (the meta-GGA of Lebeda, Aschebrock and Kümmel), all on one structure. The junction's potential comes from a slab of 164 atoms, with about 25 Å or more of each crystal, k-points that span 57 Å or more, Fermi–Dirac occupations at 300 K and no search for lower electronic states. Each crystal's potential comes from a bulk run of its own. The plane waves fade out smoothly around 390 eV in r²SCAN, 390 eV in PBEsol and 570 eV in LAK. The conductance per area, G, is averaged over the electrons' energies at 300 K, with the atoms at rest, and is summed over 1,314 inequivalent k-points in r²SCAN, which the program refined. With G₁ and G₂ the perfect crystals' ballistic conductances, the specific resistance is 1/G − (1/G₁ + 1/G₂)/2, a formula that takes the arriving electrons' directions to be randomised. 1 fΩ m² is 10⁻¹⁵ Ω m². In r²SCAN, PBEsol and LAK we left out the program's second self-consistent run, at 300 K and on refined k-points.", "structure_found_by": "The clean boundary is flat, ordered and at 0 K. 441 trials on interatomic potentials, ranked by the learned potential PET-MAD, proposed its forms, at the crystal's own composition. r²SCAN relaxed the best in a periodic bicrystal, whose boundaries are about 13 Å apart, and this is the lowest that ended soundly, or the simplest that ties with it. It was then set between two perfect crystals at r²SCAN's lattice, which were held at the offset of that bicrystal's grains, and r²SCAN relaxed the 19 Å between them again, in a slab with about 7 Å or more of each.", "tests": "On 15 ordered grain boundaries in 11 conductors, 25 Å of each crystal in the slab changed the resistance by at most 0.5%. Relaxing a region about 10 Å thicker around each of those boundaries changed its resistance by at most 2%. As a second code, SIESTA with TBtrans repeated 200 of our smaller ordered boundaries in PBEsol, on the same structures and by the same formula. Of those, 95 had a guest, and 183 were drawn at random. It gave no result on 2 more. Our DFT code's whole resistance differed from SIESTA's by a median 1.3%, and by at most 20%.", "lab_check": "We found no usable measurement of the resistance of a boundary or fault in such a compound. On elemental metals' clean boundaries this method missed its lab check, as in earlier studies, since real polycrystals resisted up to several times as much.", "results": {"r²SCAN": {"specific_resistance_fOhm_m2": 21.4, "conductance_per_fOhm_m2": 0.04067, "perfect_crystal's_ballistic_conductance_per_fOhm_m2": 0.314, "percent_of_channels_reflected": 87.1, "program's_estimate_of_the_k_sum's_error_in_the_conductance_percent": 0.9}, "PBEsol": {"specific_resistance_fOhm_m2": 22.6, "conductance_per_fOhm_m2": 0.03881, "perfect_crystal's_ballistic_conductance_per_fOhm_m2": 0.313, "percent_of_channels_reflected": 87.6, "program's_estimate_of_the_k_sum's_error_in_the_conductance_percent": 0.9}, "LAK": {"specific_resistance_fOhm_m2": 19.0, "conductance_per_fOhm_m2": 0.04527, "perfect_crystal's_ballistic_conductance_per_fOhm_m2": 0.319, "percent_of_channels_reflected": 85.8, "program's_estimate_of_the_k_sum's_error_in_the_conductance_percent": 0.9}}, "range_across_methods_as_percent_of_their_mean": 17.3, "resistivity_that_one_such_boundary_across_a_line_every_10_nm_would_add_uOhm_cm": {"r²SCAN": 214, "PBEsol": 226, "LAK": 190}, "copper_calculated_likewise": {"boundary": "Σ5 (210)[001] symmetric tilt boundary", "specific_resistance_fOhm_m2": {"r²SCAN": 0.142, "PBEsol": 0.14, "LAK": 0.146}, "this_boundary's_over_that": {"r²SCAN": 150, "PBEsol": 160, "LAK": 130}}, "the_boundary": {"about": "In r²SCAN, for the clean boundary in the periodic bicrystal. A bond joins unlike atoms within 2.7 Å. An atom is disturbed if its neighbours lie, as a root mean square, over a tenth of the shortest bond from their places in either grain.", "lattice_constants_A": [4.328, 4.328, 4.328], "energy_J_m2": 1.878, "excess_volume_A3_per_A2": 0.41, "repeat's_area_A2": 24.3, "the_boundary's_plane_is": "no mirror or glide plane", "disturbed_atoms_per_nm2": 53.4, "net_bonds_missing_per_nm2": 16.4, "shortest_distances_A": {"bicrystal": {"C–C": 1.39, "C–Ti": 2.03, "Ti–Ti": 2.88}, "bulk": {"C–C": 3.06, "C–Ti": 2.16, "Ti–Ti": 3.06}}}, "its_electrons": {"method": "r²SCAN", "percent_reflected_at_0.15_eV_below_the_Fermi_level_at_it_and_0.15_eV_above": [88, 87, 81], "least_and_most_Bader_charge_e": {"between_the_crystals": {"C": [-1.88, -1.13], "Ti": [1.58, 1.79]}, "in_the_lower_crystal": {"C": -1.79, "Ti": 1.79}}}, "structure": {"repeat_in_the_plane_A": [[3.0601, 0.0, 0.0], [1.53, 7.9503, 0.0]], "lower_crystal": {"fills_the_heights_below_A": 3.545, "vectors_A": [[-3.0601, 0.0, 0.0], [1.53, -7.9503, 0.0], [0.0, 2.9445, 0.8328]], "atoms_A": [["Ti", 1.53, -0.839, 3.337], ["C", 1.53, 1.516, 6.252]]}, "atoms_between_A": [["C", 3.06, 0.634, 3.744], ["Ti", 1.53, 2.105, 4.169], ["C", 3.06, 3.578, 4.579], ["Ti", 1.53, 5.044, 5.0], ["C", 3.06, 6.516, 5.418], ["Ti", 3.06, 0.042, 5.817], ["C", 1.53, 1.518, 6.237], ["Ti", 3.06, 2.994, 6.666], ["C", 1.53, 4.456, 7.095], ["Ti", 3.06, 5.916, 7.477], ["C", 1.53, 7.393, 7.903], ["Ti", 1.53, 0.932, 8.276], ["C", 3.06, 2.405, 8.744], ["Ti", 1.53, 3.868, 9.191], ["C", 3.06, 5.333, 9.651], ["Ti", 1.53, 6.821, 9.908], ["C", 1.53, 0.357, 10.341], ["Ti", 3.06, 1.812, 10.724], ["C", 1.53, 3.274, 11.303], ["Ti", 3.06, 4.818, 11.706], ["C", 1.53, 6.263, 12.142], ["Ti", 3.06, 7.644, 12.265], ["C", 1.53, 2.519, 12.469], ["Ti", 3.06, 1.626, 13.847], ["C", 1.53, 0.221, 14.232], ["Ti", 1.53, 6.628, 14.613], ["C", 3.06, 5.205, 14.964], ["Ti", 1.53, 3.824, 15.498], ["C", 3.06, 2.326, 15.77], ["Ti", 1.53, 0.822, 16.275], ["C", 1.53, 7.296, 16.655], ["Ti", 3.06, 5.858, 17.115], ["C", 1.53, 4.359, 17.478], ["Ti", 3.06, 2.896, 17.939], ["C", 1.53, 1.428, 18.327], ["Ti", 1.53, 7.911, 18.749], ["C", 3.06, 6.425, 19.155], ["Ti", 1.53, 4.959, 19.591], ["C", 3.06, 3.486, 19.988], ["Ti", 1.53, 2.013, 20.418], ["C", 3.06, 0.542, 20.824], ["Ti", 3.06, 7.02, 21.243], ["C", 1.53, 5.549, 21.654], ["Ti", 3.06, 4.077, 22.078]], "upper_crystal": {"fills_the_heights_above_A": 22.281, "vectors_A": [[3.0601, 0.0, 0.0], [-1.53, 7.9503, 0.0], [0.0, -2.9445, 0.8328]], "atoms_A": [["Ti", 3.06, 8.79, 16.243], ["C", 3.06, 6.434, 19.158]]}}, "run_times": ["r²SCAN relaxation between two leads, in our DFT code (78 atoms): 18 s on one H100.", "r²SCAN transmission in our DFT code (164 atoms): 147 s on one H100.", "PBEsol transmission in our DFT code (164 atoms): 130 s on one H100.", "LAK transmission in our DFT code (164 atoms): 149 s on one H100."]}